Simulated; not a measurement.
{"formula": "PtInSb", "space_group": "P4/nmm", "property": "electric field gradients and quadrupole couplings", "method": {"name": "r²SCAN", "program": "dft", "known_error": "These runs use's own PAW data, which differ from the ground state's."}, "notes": ["The gradients are for atoms at rest. Vzz is the tensor's principal value of largest size. A coupling is the size of eQVzz/h, for the isotope's tabulated quadrupole moment Q (Stone, IAEA, INDC(NDS)-0833, 2021).", "Spin–orbit coupling is left out, which can move the gradients at and beside Pt, In and Sb. In our tests it moved some heavy elements' by next to nothing, and Bi's in Bi₂Se₃ by over half.", "We haven't compared a gradient at Pt with measurement, so the known error doesn't cover it."], "caution": "Some of these results are doubtful; see the notes after them.", "values": {"sites": {"Pt": {"Vzz_1e21_V_per_m2": -1.48, "asymmetry": 0.0, "Vzz_axis": "along c"}, "In": {"Vzz_1e21_V_per_m2": 4.59, "asymmetry": 0.0, "isotope": "115In", "quadrupole_coupling_size_MHz": 85.6, "highest_NQR_line_MHz": 14.3}, "Sb": {"Vzz_1e21_V_per_m2": -5.25, "asymmetry": 0.0, "isotope": "121Sb", "quadrupole_coupling_size_MHz": 68.9, "highest_NQR_line_MHz": 20.7}}}, "structure": {"origin_choice": 2, "cell": {"a": 4.602, "c": 6.433}, "sites": [["Pt", "2c", 0.25, 0.25, 0.2518], ["In", "2a", 0.75, 0.25, 0], ["Sb", "2b", 0.75, 0.25, 0.5]], "relaxed_in": "r²SCAN", "starting_structure": "a calculated one from the Alexandria database"}, "ground_state": {"method": "r²SCAN", "program": "dft", "energy_above_hull_meV_per_atom": 138, "magnetic_order": "none"}, "notes_on_the_results": {"notes": ["By Löwdin's projections in the DFT code, Pt's d orbitals hold 9.06 electrons, and dxy + dx²−y² − (dxz + dyz)/2 − dz² is 0.00, with z along the axis of Vzz. These counts move charge from anions to cations, so they compare only between sites with like neighbours, and to about 0.03 electron. A positive imbalance makes Vzz more positive, but uneven p orbitals, which aren't counted, often outweigh it.", "The gradient at Pt is what is left of large parts that cancel.", "At In and Sb, a coarser mesh of k-points may change the gradient by up to a quarter, or by 0.04 × 10²¹ V/m² where it is small."]}, "run_times": {"this_property": ["r²SCAN single point with electric field gradients (6 atoms, 2,916 k-points): 39 s on 4 vCPUs (Intel Xeon).", "r²SCAN single point with electric field gradients on a coarser k-mesh as a check (6 atoms, 1,372 k-points): 20 s on 4 vCPUs (Intel Xeon).", "r²SCAN single point (6 atoms, 640 k-points): 21 s on 4 vCPUs (Intel Xeon).", "Together these used 5.3 vCPU-minutes."]}}